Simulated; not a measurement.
{"formula": "K2Li4AsP", "space_group": "Pmm2", "property": "band gap", "method": {"name": "HSE06, without phonons or spin–orbit coupling, but for the values that name the coupling", "program": "dft", "known_error": "In our tests on 150 semiconductors to which it gave 1 to 4 eV, HSE06 missed the measured gap by 0.3 eV on average, and was up to about 1 eV too narrow in ionic ones."}, "structure": {"cell": {"a": 4.381, "b": 6.604, "c": 6.213}, "sites": [["K", "1a", 0, 0, 0], ["K", "1d", 0.5, 0.5, 0.1963], ["Li", "2g", 0, 0.1909, 0.4978], ["Li", "2h", 0.5, 0.3007, 0.688], ["As", "1b", 0, 0.5, 0.7563], ["P", "1c", 0.5, 0, 0.4391]], "relaxed_in": "r²SCAN", "starting_structure": "a calculated one from the Open Quantum Materials Database"}, "values": {"band_gap_eV": 1.5, "gap_type": "direct", "valence_top_at": "Γ", "conduction_bottom_at": "Γ", "least_direct_gap_eV": 1.5, "band_gap_with_spin_orbit_eV": 1.5}, "ground_state": {"method": "r²SCAN", "program": "dft", "energy_above_hull_meV_per_atom": 5, "band_gap_eV": 1.3, "magnetic_order": "none"}, "notes_on_the_results": {"notes": ["Spin–orbit coupling doesn't change the gap in r²SCAN on this structure, and so is taken not to change HSE06's."]}, "run_times": {"this_property": ["HSE06 single point with band energies (8 atoms, 72 k-points, bands at 2 k-points): 6 s on 16 vCPUs (AMD EPYC).", "r²SCAN+SOC single point with band energies (8 atoms, 54 k-points, with a search for the band edges over many further k-points): 9 s on 16 vCPUs (AMD EPYC).", "Together these used 4.0 vCPU-minutes.", "Of these, the runs added for a study of the band edges with spin–orbit coupling (methods run: r²SCAN+SOC) used 2.4 vCPU-minutes.", "A calculation may also rest on runs that weren't added for it."]}}